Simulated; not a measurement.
{"formula": "Sc4Nb2Sn3C3", "space_group": "C2/c", "property": "Bader charges", "method": {"name": "r²SCAN, with Bader's analysis of the density", "program": "our DFT code", "known_error": "In our tests on over 100 crystals, our DFT code's and VASP's mean charges of an element differed by 0.01 e in the median, and by about 0.3 e at most, in perchlorates, where our DFT code's match a calculation with all the electrons."}, "notes": ["A Bader charge is not an oxidation state: in a salt it's usually smaller, and in an alloy it also counts how the atoms share the space.", "Our own script averages the atoms' charges, and gives any maximum of the density on a bond between two like atoms of a non-metal or metalloid to those atoms.", "Electrons between the atoms, as in an electride, count as an atom's unless the density has a maximum there.", "The values leave out spin–orbit coupling."], "structure": {"cell": {"a": 9.946, "b": 5.759, "c": 14.757, "beta": 103.16}, "sites": [["Sc", "8f", 0.1122, 0.0754, 0.0856], ["Sc", "8f", 0.2174, 0.0877, 0.4143], ["Nb", "8f", 0.0608, 0.4135, 0.9239], ["Sn", "4e", 0, 0.8966, 0.25], ["Sn", "8f", 0.1567, 0.4268, 0.2484], ["C", "4c", 0.25, 0.25, 0], ["C", "8f", 0.0792, 0.262, 0.4999]], "relaxed_in": "r²SCAN", "starting_structure": "a calculated one from the Open Quantum Materials Database"}, "values": {"mean_charges_e": {"Sc": 1.59, "Nb": 1.33, "Sn": -0.93, "C": -2.08}, "mean_basin_volumes_Å3": {"Sc": 10.6, "Nb": 14.9, "Sn": 29.2, "C": 15.2}}, "ground_state": {"method": "r²SCAN", "program": "our DFT code", "energy_above_hull_meV_per_atom": 0, "magnetic_order": "none"}, "run_times": {"this_property": ["Our DFT code, r²SCAN single point with Bader charges (24 atoms, 243 k-points): 23 s on 16 vCPUs (AMD EPYC)."]}}